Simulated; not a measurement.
{"formula": "Fe7Co", "space_group": "R-3m", "property": "phonon-limited electrical resistivity", "method": {"name": "Harmonic phonons and their coupling to each spin's electrons by linear response in PBEsol, without spin–orbit coupling, and then the Boltzmann equation with the spins held in the ground state's order, whose result our own script scales to the converged plasma energies", "program": "dft", "known_error": "It leaves out magnons and disorder of the spins, and in our tests it gave 0.24 to 0.79 times the measured resistivities of seven magnets that are ordered at 300 K, and Fe's current a polarisation of 21%, against 77% measured in a film (arXiv:2412.20531)."}, "notes": ["Its metals are perfectly ordered here, and a real alloy of them may not be. The resistivity is the ordered model's. Scattering by disorder is left out, and can far outweigh the phonons', so the disordered alloy's may be many times higher.", "The mesh of phonons stands for a supercell 11 Å wide.", "The resistivity that is given without an axis is the inverse of the conductivity's mean over directions, any mean free path is a mean too, and each plasma energy a root mean square.", "The current is shared between the spins by Ziman's formula, as if only phonons scattered, and no collision flipped a spin.", "Magnons and disorder of the spins are left out. They add to the resistivity and mix the two spins' currents, the more so the nearer the ordering temperature is, which isn't calculated here.", "A magnet's phonons are interpolated plainly, with no correction from the mesh for the Fermi surface, which can put λ a fifth or more off.", "These numbers are for spins that are held in order, which can itself make directions differ. If the real crystal orders only below 300 K, or not at all, then at 300 K its current isn't polarised, and any disordered moments may scatter more than the phonons do.", "It's in PBEsol since we don't run r²SCAN's linear response on magnets.", "The remaining notes are on the crystal's structure and ground state.", "r²SCAN puts the magnetic metals Cr, Fe and Co too low in energy beside many of their compounds, so one that has been made can seem unstable, most of all where that element is among its competing phases.", "r²SCAN can give a metal moments that are too large, or that the real one lacks, and can choose the wrong order."], "caution": "Some of these results are doubtful; see the notes after them.", "values": {"resistivity_300K_microohm_cm": 9.8, "resistivity_by_axis_300K_microohm_cm": {"a": 9.6, "c": 10}, "current_weighted_mean_free_path_300K_nm": 10, "currents_spin_polarisation_towards_the_majority_percent": 7, "largest_size_of_that_polarisation_along_any_direction_percent": 9, "carriers_by_spin": {"majority": {"plasma_energy_eV": 3.9, "states_at_fermi_level_per_eV_per_atom": 0.73, "electron_phonon_coupling_lambda": 0.28, "transport_electron_phonon_coupling": 0.29}, "minority": {"plasma_energy_eV": 3.4, "states_at_fermi_level_per_eV_per_atom": 0.28, "electron_phonon_coupling_lambda": 0.25, "transport_electron_phonon_coupling": 0.26}}}, "structure": {"cell": {"a": 4.032, "c": 19.74}, "sites": [["Fe", "3a", 0, 0, 0], ["Fe", "6c", 0, 0, 0.1263], ["Fe", "6c", 0, 0, 0.2515], ["Fe", "6c", 0, 0, 0.3763], ["Co", "3b", 0, 0, 0.5]], "relaxed_in": "r²SCAN", "starting_structure": "a calculated one from the Alexandria database"}, "ground_state": {"method": "r²SCAN", "program": "dft", "energy_above_hull_meV_per_atom": 7, "magnetic_order": "ferromagnetic"}, "notes_on_the_results": {"notes": ["The values aren't for the structure given, but for the one to which it relaxes again in PBEsol, where its volume is 5.6% smaller. The moments within its atoms' spheres are 17% below the ground state's, and its net moment is 17.57 μB per formula unit, against the ground state's 20.34.", "Any mean free path isn't scaled to the converged plasma energies, and its convergence wasn't checked. With an eighth of the points on the mesh for the Fermi surface, the resistivity differs by up to 5%. For a spin that carries much of the current, the density of states on the mesh for the Fermi surface is 6% above the converged one, so λ is probably about as much too high. The phonons' own mesh wasn't refined. At q = (0, 0, 1.5) and q = (0.5, 0, 0.5) in the reciprocal axes of the cell that is given, where a distortion would double the primitive cell, the phonons are merely interpolated, so an instability there could be missed."]}, "run_times": {"this_property": ["PBEsol single point, 2 runs (8 atoms, spin-polarised): 6 s (108 k-points) and 25 s (1,323 k-points) on 4 vCPUs (Intel Xeon).", "PBEsol relaxation (8 atoms, 500 k-points, spin-polarised, 7 steps): 13 s on 16 vCPUs (Intel Xeon).", "PBEsol DFPT electron–phonon coupling with its ground state and Boltzmann resistivity (8 atoms, 432 k-points, 16-point q-mesh, 8,192-point fine k- and q-mesh, spin-polarised): 83 min on 60 vCPUs (Intel Xeon).", "Together these used 83 vCPU-hours."]}}